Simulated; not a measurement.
{"formula": "Sr2Si", "space_group": "Fm-3m", "property": "surface energy and band edges", "of": {"face": "(1 1 0)", "termination": "Sr2Si, with Sr2Si at 2.70 Å beneath it as cut"}, "method": {"name": "r²SCAN on a slab, with HSE06 for the band edges that are marked so", "program": "dft", "known_error": "In our tests on ten faces, ionisation energies were on average 0.4 eV off in HSE06 and 0.8 in r²SCAN, and up to 1.1 and 1.7 too low (MgO), and seven faces' affinities 0.3 and 0.4 eV off on average, and up to 0.9 and 1.2; the surface energy is untested."}, "notes": ["The band edges are the crystal's own, and leave out the face's states in the gap.", "The cut breaks 9.7 Sr–Si (3.30 Å) bonds per nm², besides 9.7 Sr–Sr (3.81 Å) contacts, for the two new faces together.", "The slab is bare and stoichiometric. A learned potential (PET-OMat) chose its cut and starting positions, from which r²SCAN relaxed it, with its middle held. A reconstruction may have been missed."], "structure": {"cell": {"a": 7.629}, "sites": [["Sr", "8c", 0.25, 0.25, 0.25], ["Si", "4a", 0, 0, 0]], "relaxed_in": "r²SCAN", "starting_structure": "a calculated one from the Alexandria database", "slab": {"atoms": 24, "thickness_A": 21.6, "surface_cell": {"a": 5.39, "b": 7.63, "gamma": 90.0}}}, "values": {"surface_energy_J_per_m2": 0.65, "ionisation_energy_eV": 3.17, "electron_affinity_eV": 2.63, "ionisation_energy_hse06_eV": 3.35, "electron_affinity_hse06_eV": 2.58, "gap_at_face_eV": 0.35, "filled_surface_states_above_valence_top_eV": 0.18, "tensile_surface_stress_averaged_over_directions_N_per_m": 0.4, "outer_atoms_move_out_from_slab_middle_A": {"Sr": -0.06, "Si": -0.18}}, "ground_state": {"method": "r²SCAN", "program": "dft", "energy_above_hull_meV_per_atom": 6, "magnetic_order": "none"}, "notes_on_the_results": {"notes": ["Another cut of this face gives 0.59 J/m².", "The remaining notes are on the crystal's structure and ground state.", "The crystal lies 6 meV per atom above another structure of this formula, a measured one (COD 1520913) in space group Pnma.", "At its size, the gap in r²SCAN is typically 20 to 40% too narrow, by our tests, and can be under half the real one."]}, "run_times": {"this_property": ["The learned potential PET-OMat, first guess at the structure, which DFT may not use (3 atoms): 6 s on 4 vCPUs (Intel Xeon).", "The learned potential PET-OMat, screening and relaxations of candidate slabs, 3 runs (at most 128 atoms): from 24 s (1 face) to 2.0 min (8 faces) on 16 vCPUs (AMD EPYC), summing to 3.0 min.", "r²SCAN relaxation in a fixed cell (12 atoms, 25 k-points, cell with vacuum, 4 steps): 13 s on 4 vCPUs (Intel Xeon).", "r²SCAN relaxation in a fixed cell, 7 runs (cell with vacuum): from 9 s (18 atoms, 25 k-points, 2 steps) to 26 s (36 atoms, 10 k-points, 5 steps) on 16 vCPUs (AMD EPYC), summing to 2.0 min.", "r²SCAN single point, 10 runs: from 7 s (12 atoms, 9 k-points, cell with vacuum) to 45 s (18 atoms, 24 k-points, cell with vacuum) on 4 vCPUs (Intel Xeon), summing to 3.4 min.", "r²SCAN single point, 6 runs (cell with vacuum): from 10 s (24 atoms, 24 k-points) to 30 s (36 atoms, 18 k-points) on 16 vCPUs, summing to 1.8 min.", "r²SCAN single point with band energies, 4 runs (cell with vacuum): from 9 s (18 atoms, 36 k-points, bands at 12 k-points) to 52 s (48 atoms, 12 k-points, bands at 18 k-points) on 16 vCPUs (AMD EPYC), summing to 2.2 min.", "r²SCAN single point with band energies, 2 runs (3 atoms, bands at 1 k-point): 4 s (5×5×5 k-mesh) and 4 s (6×6×6 k-mesh) on 4 vCPUs (Intel Xeon).", "HSE06 single point with band energies (3 atoms, 5×5×5 k-mesh, bands at 1 k-point): 9 s on 16 vCPUs (Intel Xeon).", "HSE06 single point, 4 runs (cell with vacuum): from 13 s (12 atoms, 9 k-points) to 68 s (36 atoms, 6 k-points) on 16 vCPUs, summing to 2.6 min.", "Together these used 3.3 vCPU-hours.", "These runs were for 4 cuts of its faces together."]}}